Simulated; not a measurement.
{"formula": "ScCu4Au", "space_group": "F-43m", "property": "electric field gradients and quadrupole couplings", "method": {"name": "r²SCAN", "program": "dft", "known_error": "In our tests on 74 crystals, 83 quadrupole couplings of various elements lay typically 10% from the measured ones, and within 25% four times in five, though small ones can be far off."}, "notes": ["The gradients are for atoms at rest. Vzz is the tensor's principal value of largest size. A coupling is the size of eQVzz/h, for the isotope's tabulated quadrupole moment Q (Stone, IAEA, INDC(NDS)-0833, 2021).", "Spin–orbit coupling is left out, which can move the gradients at and beside Au. In our tests it moved some heavy elements' by next to nothing, and Bi's in Bi₂Se₃ by over half."], "structure": {"cell": {"a": 6.908}, "sites": [["Sc", "4a", 0, 0, 0], ["Cu", "16e", 0.6247, 0.6247, 0.6247], ["Au", "4c", 0.25, 0.25, 0.25]], "relaxed_in": "r²SCAN", "starting_structure": "a calculated one from the Open Quantum Materials Database"}, "values": {"sites": {"Sc": {"Vzz_1e21_V_per_m2": 0.0}, "Cu": {"Vzz_1e21_V_per_m2": -3.67, "asymmetry": 0.0, "Vzz_axis": "along ⟨111⟩", "isotope": "63Cu", "quadrupole_coupling_size_MHz": 19.5, "highest_NQR_line_MHz": 9.76}, "Au": {"Vzz_1e21_V_per_m2": 0.0}}}, "ground_state": {"method": "r²SCAN", "program": "dft", "energy_above_hull_meV_per_atom": 0, "magnetic_order": "none"}, "notes_on_the_results": {"notes": ["Among the atoms of Cu, Vzz lies along 4 different directions.", "By Löwdin's projections, Cu's d orbitals hold 9.77 electrons, and dxy + dx²−y² − (dxz + dyz)/2 − dz² is 0.00, with z along the axis of Vzz. These counts move charge from anions to cations, so they compare only between sites with like neighbours, and to about 0.03 electron. A positive imbalance makes Vzz more positive, but uneven p orbitals, which aren't counted, often outweigh it."]}, "run_times": {"this_property": ["r²SCAN single point with electric field gradients, 2 runs (6 atoms): 18 s (13×13×13 k-mesh) and 30 s (17×17×17 k-mesh) on 4 vCPUs (AMD EPYC).", "r²SCAN single point (6 atoms, 10×10×10 k-mesh): 13 s on 4 vCPUs (AMD EPYC).", "Together these used 4.1 vCPU-minutes."]}}